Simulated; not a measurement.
{"formula": "Ti8CoNi3", "space_group": "P4/mmm", "property": "plasma frequency and Fermi velocity", "method": {"name": "r²SCAN", "program": "The DFT code and BoltzTraP2 26.3.1", "known_error": "In our tests on 28 metals, its plasma frequencies missed the measured ones by 13% in the median and were mostly too high, most of all in the magnets Fe and FeSn, at 1.7 and 2.6 times the measured."}, "notes": ["BoltzTraP2 interpolated the bands from 1190 irreducible k-points. The sums over the Fermi surface are at 300 K, without spin–orbit coupling. The plasma frequency is Drude's, unscreened. All electrons are taken to have one mean free path λ, which isn't calculated. Correlations that make electrons heavier are left out.", "These are the figures of the magnetic order that is given, and can change much with that order.", "The remaining notes are on the crystal's structure and ground state.", "r²SCAN puts the magnetic metals Cr, Fe and Co too low in energy beside many of their compounds, so one that has been made can seem unstable, most of all where that element is among its competing phases.", "r²SCAN can give a metal moments that are too large, or that the real one lacks, and can choose the wrong order."], "caution": "The crystal's structure or ground state is in some doubt; see the notes after the results.", "values": {"plasma_frequency_eV": 3.85, "rms_fermi_velocity_1e5_m_per_s": 3.46, "resistivity_times_mean_free_path_1e-16_ohm_m2": 12.0, "lowest_plasma_frequency_eV": 1.91, "highest_plasma_frequency_eV": 4.51, "resistivity_times_mean_free_path_along_best_axis_1e-16_ohm_m2": 8.8, "resistivity_times_mean_free_path_along_worst_axis_1e-16_ohm_m2": 45.6}, "structure": {"cell": {"a": 2.994, "c": 19.311}, "sites": [["Ti", "2g", 0, 0, 0.171], ["Ti", "2g", 0, 0, 0.3283], ["Ti", "2h", 0.5, 0.5, 0.0773], ["Ti", "2h", 0.5, 0.5, 0.4213], ["Co", "1a", 0, 0, 0], ["Ni", "1b", 0, 0, 0.5], ["Ni", "2h", 0.5, 0.5, 0.2497]], "relaxed_in": "r²SCAN", "starting_structure": "a guess, made by putting other elements into another crystal's structure, and relaxing or resizing it with learned potentials"}, "ground_state": {"method": "r²SCAN", "program": "dft", "energy_above_hull_meV_per_atom": 4, "magnetic_order": "antiferromagnetic", "kind_of_order_is_decided_in_this_method": false}, "notes_on_the_results": {"notes": ["The plasma frequency is 4.51 eV in the ab plane and 1.91 along c, with a root mean square of 3.85. On their own k-mesh, these sums have 0.68 states per eV and atom at the Fermi level.", "The resistivity times λ is 8.80 × 10⁻¹⁶ Ω m² in the ab plane and 45.6 along c, with a harmonic mean of 12.0.", "The remaining notes are on the crystal's structure and ground state.", "The magnetic order is undecided, since the lowest states are too close to rank with confidence."]}, "run_times": {"this_property": ["r²SCAN single point with band energies, 18 runs (24 atoms, 288 k-points, spin-polarised): from 58 s (bands at 42 k-points) to 2.4 min (bands at 257 k-points) on 16 vCPUs (AMD EPYC), summing to 32 min.", "BoltzTraP2, band interpolation and Boltzmann transport, 5 runs (24 atoms, 42 bands): from 7 s (42 irreducible k-points) to 28 s (1,190 irreducible k-points) on 4 vCPUs (AMD EPYC), summing to 65 s.", "Together these used 8.5 vCPU-hours."]}}